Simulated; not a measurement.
{"formula": "Sr6IrAg", "space_group": "P-31c", "property": "magnetic moments under pressure", "method": {"name": "r²SCAN, from cells of slightly less and more volume with the shape and atoms relaxed, at 0 K", "program": "dft", "known_error": "In our tests of r²SCAN on three strongly magnetic metals, the net moment's fall with pressure was within 12% of the measured one in two of them, but three times too small in YFe₂, and in 29 crystals whose d ln m/d ln V was 1 or more, another meta-GGA found no magnetic order in half, and typically differed by a factor of two in the rest."}, "notes": ["The values leave out spin–orbit coupling."], "caution": "The crystal's structure or ground state is in some doubt; see the notes after the results.", "structure": {"cell": {"a": 7.503, "c": 14.56}, "sites": [["Sr", "12i", 0.0009, 0.3172, 0.6183], ["Ir", "2b", 0, 0, 0], ["Ag", "2c", "1/3", "2/3", 0.25]], "relaxed_in": "r²SCAN", "starting_structure": "a calculated one from the Alexandria database"}, "values": {"log_moment_slope_with_log_volume": 0.18, "hydrostatic_bulk_modulus_GPa": 17.0}, "ground_state": {"method": "r²SCAN", "program": "dft", "energy_above_hull_meV_per_atom": 31, "magnetic_order": "ferromagnetic", "kind_of_order_is_decided_in_this_method": false}, "notes_on_the_results": {"notes": ["With 2% less and more volume (steps of 0.02 in ln V), and the shape and atoms relaxed, in the same magnetic order, the pressure changes by +0.36 and −0.32 GPa, which is a bulk modulus of 17.0 GPa. Each 1% of volume changes a by 0.36% and c by 0.28%.", "The integral of the spin density's size, which is 0.13 μB per atom, changes by −0.31% when squeezed and by +0.41% when stretched, so d ln m/d ln V is 0.18. The net moment changes by +0.007 and −0.007 μB per formula unit.", "The remaining notes are on the crystal's structure and ground state.", "The magnetic order is undecided, since no order with opposed spins was tried. DFT often gives a metal weak moments that the real one lacks, so this one's may not be real."]}, "run_times": {"this_property": ["r²SCAN relaxation in a fixed cell, 5 runs (16 atoms, 196 k-points, spin-polarised): from 3.4 min (1 step) to 6.1 min (3 steps) on 16 vCPUs (Intel Xeon), summing to 23 min."]}}